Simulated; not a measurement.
{"formula": "K3Nb3O6(BO3)2", "space_group": "P-62m", "property": "Bader charges", "method": {"name": "r²SCAN, with Bader's analysis of the density", "program": "our DFT code", "known_error": "In our tests on over 100 crystals, our DFT code's and VASP's mean charges of an element differed by 0.01 e in the median, and by about 0.3 e at most, in perchlorates, where our DFT code's match a calculation with all the electrons."}, "notes": ["Sites are numbered by element in the order of the structure's list, and are given only where an element's atoms differ by 0.05 e or more.", "A Bader charge is not an oxidation state: in a salt it's usually smaller, and in an alloy it also counts how the atoms share the space.", "Our own script averages the atoms' charges, and gives any maximum of the density on a bond between two like atoms of a non-metal or metalloid to those atoms.", "The remaining notes are on the crystal's structure and ground state.", "A measured crystal that otherwise matches it is reported with a distortion to a lower symmetry, which the calculated one lacks.", "The gap in r²SCAN is typically 20 to 30% too narrow, by our tests."], "values": {"mean_charges_e": {"K": 0.87, "Nb": 2.94, "B": 2.41, "O": -1.36}, "charges_of_unlike_sites_e": {"O1": -1.21, "O2": -1.2, "O3": -1.51}, "mean_basin_volumes_Å3": {"K": 18.0, "Nb": 8.9, "B": 1.8, "O": 14.9}}, "structure": {"cell": {"a": 8.826, "c": 3.9}, "sites": [["K", "3f", 0.4048, 0, 0], ["Nb", "3g", 0.7539, 0, 0.5], ["B", "2d", "1/3", "2/3", 0.5], ["O", "3f", 0.736, 0, 0], ["O", "3g", 0.1786, 0, 0.5], ["O", "6k", 0.1891, 0.6861, 0.5]], "relaxed_in": "r²SCAN", "starting_structure": "a calculated one from the Materials Project"}, "ground_state": {"method": "r²SCAN", "program": "our DFT code", "energy_above_hull_meV_per_atom": 0, "magnetic_order": "none"}, "run_times": {"this_property": ["Our DFT code, r²SCAN single point with Bader charges (20 atoms, 250 k-points): 42 s on 4 vCPUs (AMD EPYC)."]}}